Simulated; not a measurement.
{"formula": "V4CrGa4", "space_group": "I4/mmm", "property": "magnetic moments under pressure", "method": {"name": "r²SCAN, from cells of slightly less and more volume with the shape and atoms relaxed, at 0 K", "program": "dft", "known_error": "In our tests of r²SCAN on three strongly magnetic metals, the net moment's fall with pressure was within 12% of the measured one in two of them, but three times too small in YFe₂, and in 29 crystals whose d ln m/d ln V was 1 or more, another meta-GGA found no magnetic order in half, and typically differed by a factor of two in the rest."}, "notes": ["The remaining notes are on the crystal's structure and ground state.", "r²SCAN puts the magnetic metals Cr, Fe and Co too low in energy beside many of their compounds, so one that has been made can seem unstable, most of all where that element is among its competing phases.", "r²SCAN can give a metal moments that are too large, or that the real one lacks, and can choose the wrong order."], "caution": "The crystal's structure or ground state is in some doubt; see the notes after the results.", "values": {"log_moment_slope_with_log_volume": 3.89, "hydrostatic_bulk_modulus_GPa": 132}, "structure": {"cell": {"a": 8.779, "c": 3.26}, "sites": [["V", "8i", 0.3381, 0, 0], ["Cr", "2a", 0, 0, 0], ["Ga", "8h", 0.3322, 0.3322, 0]], "relaxed_in": "r²SCAN", "starting_structure": "a calculated one from the Alexandria database"}, "ground_state": {"method": "r²SCAN", "program": "dft", "energy_above_hull_meV_per_atom": 85, "magnetic_order": "antiferromagnetic"}, "notes_on_the_results": {"notes": ["With 2% less and more volume (steps of 0.02 in ln V), and the shape and atoms relaxed, in the same magnetic order, the pressure changes by +2.80 and −2.48 GPa, which is a bulk modulus of 132 GPa. Each 1% of volume changes a by 0.37% and c by 0.27%.", "The integral of the spin density's size, which is 0.72 μB per atom, changes by −7.20% when squeezed and by +8.37% when stretched, so d ln m/d ln V is 3.89.", "The remaining notes are on the crystal's structure and ground state.", "In its magnetic order, a distortion strains the crystal by up to 0.7% and shifts atoms by up to 0.04 Å, which is averaged out in the structure that is given."]}, "run_times": {"this_property": ["r²SCAN relaxation in a fixed cell, 9 runs (18 atoms, 384 k-points, spin-polarised): from 60 s (2 steps) to 2.0 min (3 steps) on 16 vCPUs (Intel Xeon), summing to 14 min."]}}